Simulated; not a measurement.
{"title": "AsH₃(g) → AsH₂* + H*, at two bonded surface atoms (bare Ga and bare Sb) on GaSb(110)", "sort": "dissociative adsorption", "process": "epitaxy on GaSb from the vapour, or its doping, pretreatment or contamination", "equation": "AsH₃(g) → AsH₂* + H*", "surface": "GaSb(110): unreconstructed, and the face of cleavage rather than the usual one of growth. It is clean. The site is two bonded surface atoms (Ga and Sb), which are bare. In the equation, * marks a group on the surface.", "molecules": ["arsine"], "series": [{"series": "dissociative adsorption, as the crystal changes (reaction: AsH₃(g) → AsH₂* + H*; face: (110); cover of the other sites: none; site: two bonded surface atoms)", "what_changes": "the crystal", "here": "GaSb, at two bonded surface atoms (bare Ga and bare Sb)"}, {"series": "dissociative adsorption, as the reaction changes (crystal: GaSb; face: (110); cover of the other sites: none; at two bonded surface atoms (bare Ga and bare Sb))", "what_changes": "the reaction", "here": "AsH₃(g) → AsH₂* + H*"}], "method": {"slab": "The slab has 5 atomic layers, and was built at the bulk's r²SCAN+rVV10 lattice constants. Its lowest layer is held, as is the underside's ending of H. The top's reconstruction and cover were chosen, and weren't tested against others. For this record DFT relaxed all but the 24 held atoms of the slab's 72 (Ga₃₀Sb₃₀H₁₂), in a periodic cell of 12.95 by 12.21 Å at 90° (1.58 nm²) that is 25 Å high.", "dft": "Plane-wave PAW DFT in our DFT code, with a cutoff of 510 eV (around which the plane waves fade out), a 2×2 mesh of k-points shifted from Γ by 0.5 and 0.5 of a step, Gaussian smearing of 0.02 eV and a dipole correction. Each gas is one molecule in a box, at the same cutoff. Structures were converged on r²SCAN+rVV10's own forces, to 0.03 eV/Å unless a doubt says otherwise, by our optimiser, in which a learned potential only chooses the next point. Each energy is then a single point with a search for lower electronic states, magnetic ones included. The values in HSE06-D3(BJ), rev-vdW-DF2, RPBE and ωB97M-V are such single points on r²SCAN+rVV10's structures, and not those methods' own minima or saddles. RPBE has no dispersion term, so can put a state that dispersion binds, as it does a large adsorbed molecule, far too high.", "search": "Paths were searched with the potential PET-MAD (PET-MAD-S 1.6, learned from r²SCAN without spin), with D3(BJ) added. From 2 choices of reacting atoms it relaxed 104 poses with the bonds half made, tried to climb from 16 of them to saddles, and drove the bonds from 10 other starts, and found 13 paths, repeats included. The choices were of these sorts: AsH₂ goes to the Ga atom and H to the Sb atom; AsH₂ goes to the Sb atom and H to the Ga atom. 3 of the lowest paths were then tried in DFT. The record gives one that runs downhill from the gas if there is one, and otherwise the lowest, preferring those without side reactions. Each saddle has a negative curvature in DFT, and was followed down on both sides. A lower path, or another reaction altogether, may exist. Any barrier between the gas and the path's start wasn't searched for in DFT.", "zero_point_terms": "They are harmonic, from the vibrations of 10 atoms at and around the reacting bonds, with all the others held. Each is for r²SCAN+rVV10's own states, and needn't suit a method whose value is between others.", "warnings": "The optimiser's points go through the program's interface for dynamics, which can warn of a trajectory's energy whenever the search jumps to an unrelated structure. A real change of electronic state at a given structure shows against its single point, and is then listed as a doubt."}, "known_errors": ["This sort of step missed our check against measurements. Against 3 measured activation energies of hydrides' and HCl's sticking on Si(001) and Ge(001), with zero-point terms added and the lowest of our mechanisms for each, r²SCAN+rVV10 was off by 0.33 eV on average (98% of their mean size), and too low in each. On the same structures the error was 0.26 eV (77%) in HSE06-D3(BJ), 0.21 eV (62%) in rev-vdW-DF2, 0.19 eV (57%) in RPBE. An apparent activation energy of sticking is only a rough measure of the saddle's energy from the gas.", "In 94 random steps of this kind, a second search with two to four times the tries found a path more than 0.1 eV lower, or one with no barrier, in 6, where barriers averaged 1.0 eV. Six slower ones hadn't ended, and neither search can find a mechanism that wasn't among its routes.", "On our structures, mostly of non-metals, VASP's single points repeated 133 of r²SCAN+rVV10's barriers to 0.008 eV on average (1% of their mean size), and 159 reaction energies to 0.012 eV (1%). A finer k-mesh moved such values by under 0.01 eV on average (under 1%), and by 0.17 eV at most.", "Energies are electronic ones, extrapolated to no smearing, with no zero-point, thermal or entropy terms and no spin–orbit coupling. They hold for this slab and coverage, and the slab's size wasn't varied for this case."], "reacting_bonds": {"site_and_mechanism": "AsH₂ goes to the Ga atom and H to the Sb atom", "bonds_to_form": ["As73–Ga8", "H74–Sb4"], "bonds_to_break": ["As73–H74"]}, "outcome": "One saddle was found on the path.", "values": [{"quantity": "barrier", "definition": "The energy of the saddle less that of the adsorbed complex. The path itself starts 0.32 eV above the latter, and no barrier between those two was calculated.", "eV": {"r²SCAN+rVV10": 1.07, "HSE06-D3(BJ)": 1.15, "rev-vdW-DF2": 0.96, "RPBE": 0.99, "ωB97M-V": 1.38}, "agreement": "The slab's 4 methods with dispersion span 0.42 eV, or 39% of r²SCAN+rVV10's value.", "zero_point_term_to_add_eV": {"r²SCAN+rVV10": -0.1}}, {"quantity": "saddle's energy from the gas", "definition": "The energy of the saddle less that of the reactants apart. It's negative where the saddle lies below the gas's level.", "eV": {"r²SCAN+rVV10": 0.43, "HSE06-D3(BJ)": 0.33, "rev-vdW-DF2": 0.48, "RPBE": 0.95, "ωB97M-V": 0.72}, "agreement": "The slab's 4 methods with dispersion agree on the sign, and span 0.39 eV, or 91% of r²SCAN+rVV10's value. RPBE, without dispersion, has the same sign as r²SCAN+rVV10.", "zero_point_term_to_add_eV": {"r²SCAN+rVV10": -0.04}}, {"quantity": "reverse barrier", "definition": "The energy of the saddle less that of the path's end.", "eV": {"r²SCAN+rVV10": 0.67, "HSE06-D3(BJ)": 0.71, "rev-vdW-DF2": 0.62, "RPBE": 0.61, "ωB97M-V": 0.97}, "agreement": "The slab's 4 methods with dispersion span 0.35 eV, or 52% of r²SCAN+rVV10's value.", "zero_point_term_to_add_eV": {"r²SCAN+rVV10": -0.04}}, {"quantity": "adsorption energy", "definition": "The energy of the adsorbed complex less that of the reactants apart. It's negative where the gas binds, before it reacts. Only places near the reacting sites were searched.", "eV": {"r²SCAN+rVV10": -0.63, "HSE06-D3(BJ)": -0.83, "rev-vdW-DF2": -0.47, "RPBE": -0.04, "ωB97M-V": -0.66}, "agreement": "The slab's 4 methods with dispersion agree on the sign, and span 0.36 eV, or 57% of r²SCAN+rVV10's value. RPBE, without dispersion, has the same sign as r²SCAN+rVV10.", "zero_point_term_to_add_eV": {"r²SCAN+rVV10": 0.05}}, {"quantity": "reaction energy", "definition": "The energy of the path's end less that of the reactants apart. It's negative where the step releases energy. The product is the minimum in which this path ends, and may not be the lowest.", "eV": {"r²SCAN+rVV10": -0.23, "HSE06-D3(BJ)": -0.38, "rev-vdW-DF2": -0.13, "RPBE": 0.35, "ωB97M-V": -0.26}, "agreement": "The slab's 4 methods with dispersion agree on the sign, and span 0.25 eV, or 109% of r²SCAN+rVV10's value. RPBE, without dispersion, has the opposite sign to r²SCAN+rVV10.", "zero_point_term_to_add_eV": {"r²SCAN+rVV10": 0.0}}, {"quantity": "reaction energy to the lowest product found", "definition": "The same equation's energy, to the lowest product of a separate search over sites and conformers, which a learned potential proposed and DFT relaxed. No path to that product was calculated. This case's series take this value. Its route or site, before it relaxed: AsH₂ goes to the Sb atom and H to the Ga atom. In it Sb4 is bonded to Ga7, As73, Ga16 and Ga8; Ga8 is bonded to H74, Sb5, Sb20 and Sb4; As73 is bonded to H75, H76 and Sb4; H74 is bonded to Ga8.", "eV": {"r²SCAN+rVV10": -0.67, "HSE06-D3(BJ)": -0.85, "rev-vdW-DF2": -0.53, "RPBE": -0.04, "ωB97M-V": -0.7}, "agreement": "The slab's 4 methods with dispersion agree on the sign, and span 0.32 eV, or 48% of r²SCAN+rVV10's value. RPBE, without dispersion, has the same sign as r²SCAN+rVV10."}], "rate_constants": {"about": "log₁₀ of rates in s⁻¹ over one saddle at one site, by harmonic transition-state theory. Each takes its method's energies, and r²SCAN+rVV10's quantum vibrations of the atoms that the zero-point terms cover, with those under 50 cm⁻¹ raised to that. The spread is that of the methods with dispersion. It isn't the whole error, since tunnelling, other paths, anharmonic motion and the other atoms' entropy are left out. None is given where a barrier is too low for the theory, or from a molecule that the method binds by under 3kT. They haven't been checked against measurements, and aren't rates of growth or etching.", "tables": [{"of": "From the gas over the saddle. It's for a free site and an ideal gas at 1 Torr, and holds while adsorbed molecules mostly desorb again. None is given where they would mostly fill the site.", "rates": [{"celsius": 400, "log10_per_second": {"r²SCAN+rVV10": -0.6, "HSE06-D3(BJ)": 0.2, "rev-vdW-DF2": -1.0, "RPBE": -4.5, "ωB97M-V": -2.7}, "spread_in_decades": 2.9}, {"celsius": 550, "log10_per_second": {"r²SCAN+rVV10": 0.1, "HSE06-D3(BJ)": 0.7, "rev-vdW-DF2": -0.2, "RPBE": -3.1, "ωB97M-V": -1.6}, "spread_in_decades": 2.3}, {"celsius": 700, "log10_per_second": {"r²SCAN+rVV10": 0.6, "HSE06-D3(BJ)": 1.1, "rev-vdW-DF2": 0.3, "RPBE": -2.1, "ωB97M-V": -0.9}, "spread_in_decades": 2.0}]}, {"of": "From the adsorbed complex over the saddle. The molecule can desorb instead, so this doesn't rank gases by how readily they react.", "rates": [{"celsius": 400, "log10_per_second": {"r²SCAN+rVV10": 5.1, "HSE06-D3(BJ)": 4.5, "rev-vdW-DF2": 6.0, "RPBE": null, "ωB97M-V": 2.8}, "spread_in_decades": 3.2}, {"celsius": 550, "log10_per_second": {"r²SCAN+rVV10": 6.5, "HSE06-D3(BJ)": 6.0, "rev-vdW-DF2": 7.2, "RPBE": null, "ωB97M-V": 4.6}, "spread_in_decades": 2.6}, {"celsius": 700, "log10_per_second": {"r²SCAN+rVV10": 7.5, "HSE06-D3(BJ)": 7.0, "rev-vdW-DF2": 8.0, "RPBE": null, "ωB97M-V": 5.9}, "spread_in_decades": 2.1}]}, {"of": "Backwards from the path's end over the saddle.", "rates": [{"celsius": 400, "log10_per_second": {"r²SCAN+rVV10": 8.0, "HSE06-D3(BJ)": 7.6, "rev-vdW-DF2": 8.4, "RPBE": 8.4, "ωB97M-V": 5.7}, "spread_in_decades": 2.7}, {"celsius": 550, "log10_per_second": {"r²SCAN+rVV10": 8.9, "HSE06-D3(BJ)": 8.6, "rev-vdW-DF2": 9.2, "RPBE": 9.2, "ωB97M-V": 7.0}, "spread_in_decades": 2.2}, {"celsius": 700, "log10_per_second": {"r²SCAN+rVV10": 9.5, "HSE06-D3(BJ)": 9.2, "rev-vdW-DF2": 9.7, "RPBE": 9.8, "ωB97M-V": 7.9}, "spread_in_decades": 1.8}]}]}, "states": {"about": "All of these are r²SCAN+rVV10's, unless a key names another method. An atom's number is its place in the cell, and a bonded neighbour is any atom within about 1.3 times the sum of the covalent radii, which at a saddle can be a mere contact. Energies count from the surface before the step, with any arriving gas far away. An imaginary wavenumber is from DFT's curvature along a direction that the optimiser's model gave, so its size is a lower limit. Stiff vibrations are the harmonic ones above 1300 cm⁻¹, of the atoms around the reacting bonds alone. A slab's gap and edges are those of the whole thin slab at its k-points, surface states and underside included, so they aren't the material's own. Those points omit Γ, so they can overstate even the slab's gap, and serve only to compare states. Where a molecule has no bound empty level, its LUMO is a state of its box. The dipole is the whole cell's, and is positive where its positive end is on top.", "in_order": [{"state": "the surface before the step", "is": "a minimum", "bonded_neighbours_Å": {"Sb4": "Ga7 2.63, Ga8 2.63, Ga16 2.67", "Ga8": "Sb20 2.61, Sb5 2.63, Sb4 2.63"}, "bader_charges_e": {"Sb4": -0.29, "Ga8": 0.33}, "gap_eV": {"r²SCAN+rVV10": 1.35, "HSE06-D3(BJ)": 1.69}, "band_edges_from_the_vacuum_eV": {"r²SCAN+rVV10": {"highest_filled": -5.06, "lowest_empty": -3.72}, "HSE06-D3(BJ)": {"highest_filled": -5.2, "lowest_empty": -3.51}}, "dipole_e_Å": 0.03}, {"state": "the arriving gas", "is": "a molecule of AsH₃", "lengths_Å": {"As73–H74": 1.52}, "stiff_vibrations_per_cm": [2189, 2204, 2204], "bonded_neighbours_Å": {"As73": "H76 1.52, H75 1.52, H74 1.52", "H74": "As73 1.52"}, "bader_charges_e": {"As73": 0.75, "H74": -0.25}, "homo_lumo_gap_eV": {"r²SCAN+rVV10": 6.79, "HSE06-D3(BJ)": 6.85}}, {"state": "the adsorbed complex", "is": "a minimum off the path, the lowest that was found with the gas whole, which may lie at another site", "energy_eV": -0.63, "lengths_Å": {"As73–H74": 1.5, "As73–Ga7": 2.63, "As73–Sb4": 3.89}, "stiff_vibrations_per_cm": [2203, 2237, 2252], "bonded_neighbours_Å": {"Sb4": "Ga8 2.62, Ga16 2.65, Ga7 2.65", "Ga7": "Sb19 2.63, Sb4 2.65, Sb6 2.66, As73 2.63", "As73": "H74 1.50, H75 1.51, H76 1.51, Ga7 2.63", "H74": "As73 1.50"}, "bader_charges_e": {"Sb4": -0.33, "Ga7": 0.37, "As73": 0.72, "H74": -0.2, "sum over the atoms from the gas": 0.11}, "gap_eV": {"r²SCAN+rVV10": 1.37, "HSE06-D3(BJ)": 1.72}, "dipole_e_Å": 0.35, "other_bonds_since_the_reactants": "Ga7–As73 formed"}, {"state": "the path's start", "is": "a minimum", "energy_eV": -0.31, "lengths_Å": {"As73–Ga8": 3.45, "H74–Sb4": 3.88, "As73–H74": 1.54}}, {"state": "the saddle", "is": "a saddle", "energy_eV": 0.43, "lengths_Å": {"As73–Ga8": 2.6, "H74–Sb4": 2.1, "As73–H74": 2.07}, "angles_deg": {"H74–As73–Ga8": 41, "As73–H74–Sb4": 164}, "imaginary_wavenumber_per_cm": 583, "stiff_vibrations_per_cm": [1316, 2150, 2170], "bonded_neighbours_Å": {"Sb4": "H74 2.10, Ga7 2.63, Ga16 2.67, Ga8 2.91", "Ga8": "H74 1.73, As73 2.60, Sb20 2.60, Sb5 2.61, Sb4 2.91", "As73": "H75 1.52, H76 1.52, Ga8 2.60", "H74": "Ga8 1.73, Sb4 2.10"}, "bader_charges_e": {"Sb4": -0.17, "Ga8": 0.45, "As73": 0.38, "H74": -0.24, "sum over the atoms from the gas": -0.33}, "gap_eV": {"r²SCAN+rVV10": 1.38, "HSE06-D3(BJ)": 1.73}, "dipole_e_Å": 0.07}, {"state": "the path's end", "is": "a minimum", "energy_eV": -0.23, "lengths_Å": {"As73–Ga8": 2.44, "H74–Sb4": 1.77, "As73–H74": 3.44}, "stiff_vibrations_per_cm": [1651, 2139, 2171], "bonded_neighbours_Å": {"Sb4": "H74 1.77, Ga7 2.63, Ga16 2.67", "Ga8": "H74 1.89, As73 2.44, Sb5 2.63, Sb20 2.63", "As73": "H75 1.52, H76 1.52, Ga8 2.44", "H74": "Sb4 1.77, Ga8 1.89"}, "bader_charges_e": {"Sb4": 0.11, "Ga8": 0.51, "As73": 0.29, "H74": -0.38, "sum over the atoms from the gas": -0.6}, "gap_eV": {"r²SCAN+rVV10": 1.38, "HSE06-D3(BJ)": 1.73}, "dipole_e_Å": 0.0, "other_bonds_since_the_reactants": "Ga8–H74 formed, and Sb4–Ga8 parted"}]}, "structures": {"about": "Positions in Å of the reacting groups and the atoms that hold them, with the vacuum along +z. The slab is periodic in its plane, so two bonded atoms may be printed a cell apart. The minima and saddles are r²SCAN+rVV10's.", "the path's start": "Sb4 2.16 4.28 16.29; Sb5 6.48 4.26 16.28; Ga7 0.00 5.57 15.54; Ga8 4.32 5.61 15.57; Ga16 2.15 3.01 13.95; Sb20 4.32 7.56 13.83; As73 5.05 7.29 18.50; H74 4.52 7.27 17.05; H75 3.99 8.31 18.87; H76 4.14 6.13 18.89", "the saddle": "Sb4 2.14 4.22 16.28; Sb5 6.48 4.20 16.30; Ga7 -0.02 5.53 15.55; Ga8 4.51 5.84 15.78; Ga16 2.18 3.03 13.89; Sb20 4.29 7.55 13.82; As73 4.42 7.23 17.97; H74 3.22 5.91 16.92; H75 2.97 7.68 18.07; H76 4.20 6.06 18.92", "the path's end": "Sb4 2.05 4.23 16.23; Sb5 6.46 4.27 16.31; Ga7 -0.11 5.54 15.51; Ga8 4.71 6.22 16.07; Ga16 2.11 2.95 13.89; Sb20 4.37 7.58 13.83; As73 4.14 7.40 18.13; H74 3.08 5.47 15.49; H75 2.66 7.16 17.90; H76 4.28 6.10 18.92"}, "run_times": ["relaxations with the learned potential PET-MAD and D3(BJ) (72 atoms): 19 s on 8 vCPUs (AMD EPYC).", "search for the step's paths with the learned potential PET-MAD and D3(BJ) (76 atoms): 1,893 s on 16 vCPUs (AMD EPYC).", "r²SCAN+rVV10 relaxation in our DFT code, with the learned potential PET-MAD choosing the steps, 7 runs (72 to 76 atoms): 47 to 248 s each on 16 vCPUs (AMD EPYC, Intel Xeon).", "r²SCAN+rVV10 single point in our DFT code, with a search for lower electronic states, 10 runs (72 to 76 atoms): 119 to 378 s each on 16 vCPUs (AMD EPYC, AMD EPYC 9755, Intel Xeon, Intel Xeon 6975P-C).", "r²SCAN+rVV10 relaxation of a molecule in our DFT code, with the learned potential PET-MAD choosing the steps (4 atoms): 14 s on 8 vCPUs (AMD EPYC).", "r²SCAN+rVV10 single point of a molecule in our DFT code, with a search for lower electronic states (4 atoms): 15 s on 8 vCPUs (AMD EPYC).", "r²SCAN+rVV10 search for saddles and their ends in our DFT code, with the learned potential PET-MAD choosing the steps (76 atoms): 2,729 s on 16 vCPUs (Intel Xeon).", "search for the lowest product with the learned potential PET-MAD and D3(BJ) (76 atoms): 152 s on 16 vCPUs (AMD EPYC).", "rev-vdW-DF2 single point in our DFT code, with a search for lower electronic states, 2 runs (72 to 76 atoms): 182 to 244 s each on 16 vCPUs (AMD EPYC 9755, Intel Xeon).", "RPBE single point in our DFT code, with a search for lower electronic states, 2 runs (72 to 76 atoms): 97 to 153 s each on 16 vCPUs (AMD EPYC 9755, Intel Xeon 6975P-C).", "HSE06-D3(BJ) single point in our DFT code, with a search for lower electronic states, 2 runs (72 to 76 atoms): 32 to 33 s each on one H100.", "ωB97M-V single point in our DFT code, with a search for lower electronic states, 2 runs (72 to 76 atoms): 73 to 111 s each on one H100.", "rev-vdW-DF2 single point of a molecule in our DFT code, with a search for lower electronic states (4 atoms): 11 s on 8 vCPUs (AMD EPYC).", "RPBE single point of a molecule in our DFT code, with a search for lower electronic states (4 atoms): 7 s on 8 vCPUs (AMD EPYC).", "HSE06-D3(BJ) single point of a molecule in our DFT code, with a search for lower electronic states (4 atoms): 12 s on 8 vCPUs (AMD EPYC).", "ωB97M-V single point of a molecule in our DFT code, with a search for lower electronic states (4 atoms): 36 s on 8 vCPUs (AMD EPYC).", "rev-vdW-DF2 single points on 3 structures in our DFT code, with a search for lower electronic states (76 atoms): 586 s on 16 vCPUs (Intel Xeon).", "RPBE single points on 3 structures in our DFT code, with a search for lower electronic states (76 atoms): 402 s on 16 vCPUs (AMD EPYC 9755).", "HSE06-D3(BJ) single points on 3 structures in our DFT code, with a search for lower electronic states (76 atoms): 71 s on one H100.", "ωB97M-V single points on 3 structures in our DFT code, with a search for lower electronic states (76 atoms): 220 s on one H100.", "r²SCAN+rVV10 force constants by finite differences in our DFT code, 4 runs (72 to 76 atoms): 1,025 to 2,352 s each on 16 vCPUs (AMD EPYC 9755, Intel Xeon, Intel Xeon 6975P-C).", "r²SCAN+rVV10 force constants by finite differences in our DFT code (4 atoms): 38 s on 8 vCPUs (AMD EPYC)."]}